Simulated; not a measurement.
{"formula": "NbB", "space_group": "Cmcm", "property": "relaxed structure and ground state", "method": {"name": "PBEsol", "program": "dft", "in_general": "The crystal is relaxed with density functional theory in a plane-wave PAW code, using PBEsol, a GGA functional, with spin. DFT starts from a learned potential's guess (PET-MAD or PET-OMat) where that lies near the starting structure, and from the starting structure too where the guess goes far. A few collinear magnetic orders are tried wherever a moment survives, and the relaxation keeps the starting symmetry unless such an order lowers it. All this is at 0 K, for perfectly ordered crystals, without zero-point energy, spin–orbit coupling, a Hubbard U or long-range dispersion forces."}, "structure": {"cell": {"a": 3.277, "b": 8.69, "c": 3.152}, "sites": [["Nb", "4c", 0, 0.1454, 0.25], ["B", "4c", 0, 0.4413, 0.25]], "relaxed_in": "PBEsol", "starting_structure": "a measured one from the Crystallography Open Database", "before_relaxation": {"space_group": "Cmcm", "cell": {"a": 3.298, "b": 8.724, "c": 3.166}, "sites": [["Nb", "4c", 0, 0.146, 0.25], ["B", "4c", 0, 0.444, 0.25]]}}, "values": {"volume_Å3_per_atom": 11.22, "density_g_per_cm3": 7.67, "formation_energy_eV_per_atom": -0.844, "band_gap_eV": 0.0, "magnetic_order": "none"}, "measured": ["Measured at an unlisted temperature: a = 3.298 Å, b = 8.724 Å and c = 3.166 Å (Acta Chemica Scandinavica, 1950; COD 1511254). The relaxed volume is 1.5% smaller. In the measured cell, the relaxed fractional coordinates put every atom within 0.03 Å of its measured place."], "notes_on_the_results": {"notes": ["Relaxed NbB: space group Cmcm, 4 atoms in the primitive cell, 11.22 Å³ per atom, 7.67 g/cm³", "Neighbours: Nb has 7 B (4 at 2.40, 2 at 2.41 and 1 at 2.57 Å) and 10 Nb at 2.91 to 3.28 Å. B has 2 B at 1.88 Å (114° apart) and 7 Nb (4 at 2.40, 2 at 2.41 and 1 at 2.57 Å).", "Formation energy: −0.844 eV per atom, from bcc Nb (space group Im-3m) and α-rhombohedral B (space group R-3m).", "Magnetism: no moments. No lower state came from starting with parallel spins.", "Band gap (PBEsol): none, so it is a metal. Its electrons could fill whole bands, but these overlap the next by at least 1.83 eV. The density of states at the Fermi level, averaged over about 0.1 eV, is 0.24 per eV per atom."]}, "run_times": {"this_calculation": ["PBEsol single point, 4 runs (4 atoms): from 2 s (200 k-points, spin-polarised) to 4 s (672 k-points, spin-polarised, light settings) on 4 vCPUs, summing to 12 s.", "PBEsol relaxation (4 atoms, 864 k-points, 6 steps): 9 s on 4 vCPUs (AMD EPYC).", "PBEsol relaxation (4 atoms, 4,480 k-points, 5 steps): 15 s on 16 vCPUs (AMD EPYC).", "PBEsol single point with band energies (4 atoms, 972 k-points, bands at 704 k-points): 6 s on 4 vCPUs (AMD EPYC).", "Together these used 5.8 vCPU-minutes."]}}